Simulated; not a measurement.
{"film": "amorphous In–Ga–Zn oxide (In:Ga:Zn = 2:1:1)", "defect": "one H in an oxygen vacancy", "method": "Plane-wave PAW DFT in VASP 6.6.1, with the potentials In_d, Ga_d_GW, Zn, O and H, at 450 eV, in a periodic amorphous cell of about 72 metal atoms, made self-consistent at the one k-point (¼, ¼, ¼). Each run begins with a rough one in PBEsol, which in a charged cell gives a BRMIX warning, as it starts from neutral atoms. Every run is a single point at a structure that r²SCAN relaxed in our DFT code, in a cell that a learned potential had quenched. A defect's structure is a minimum from a search about one site. It needn't be the lowest there, nor its charge the stable one. The cell has one defect for about 100 O, and a uniform background cancels any charge. Its O are matched to the perfect film's by the least movement, which also names any vacant site, and a distance from the defect is from the nearest of that site and its H. r²SCAN and LAK are meta-GGAs, and HSE06 is a screened hybrid. A shift is a core electron's binding energy, as XPS sees it, less its element's mean in the perfect cell. An initial-state shift has no hole, and is that of the depth of r²SCAN's 1s level, for the metals too. A shift with the hole comes from the cost in total energy of taking an electron from one atom's O 1s, In 3d, Ga 2p or Zn 2p shell and out of the cell, while the valence electrons relax, without spin, and the atoms and the other core electrons are held. That cost less the 1s level's depth is set against its mean over eight O, or two atoms of that metal, drawn at random from the perfect cell, and the difference is added to the initial-state shift. A defect's cell is aligned with the perfect one on the levels of the half of the atoms that lie furthest from the defect. The atoms described are any hydroxyl's O, the nearest metal to any H on metal and, where electrons are trapped, the nearby metal or pair of metals whose spheres gain most s electrons in r²SCAN. Beside an H, those must also match the metals that hold the electrons in our DFT code. If that leaves no O or no metal, the most changed one is added, which is that within 4 Å whose 1s level the defect moves most, up or down. In, Ga and Zn count as bonded to O within 2.65, 2.35 and 2.5 Å, and to H within 2.45, 2.2 and 2.25, and H to O within 1.3.", "film's_making": "The film is modelled by 8 cubic, periodic and stoichiometric cells of 171 atoms, with no surface and no hydrogen of their own. A learned potential cooled each from a melt, at 10 K/ps from 1,900 to 700 K, at no pressure. r²SCAN relaxed the cells to zero pressure, though a cube keeps a shear stress of about 1 GPa, and aged them: it put a vacancy (neutral, and +2) or a proton at each O, or a hydride beside each metal atom, relaxed, undid that and relaxed again, and kept any form that was over 0.04 eV lower with no O–O or metal–metal bond. A wider search can still find lower ones. A sputtered or ALD film isn't made so, and its structure may differ.", "known_errors": "An initial-state shift can have the wrong sign beside a defect: in our first 450 or so defects, r²SCAN's hole added 0.4 to 1.0 eV at a hydroxyl, and took 0.3 to 1.0 eV from a metal with trapped electrons, 0.2 ± 0.1 from a hydride's metal and 0.1 ± 0.2 from an O beside a vacancy. Beside a charged defect that was alone, with no free carriers, the shifts would be roughly 0.2 eV higher for each positive charge and lower for each negative one, which can be 100% of them, and that isn't added. The few drawn atoms leave the zero of the shifts with a hole unsure by about 0.04 eV, or 8% of a shift of 0.5 eV. In five defects' cells, a cutoff of 600 eV or four k-points moved r²SCAN's shifts by at most 0.01 eV, or 2% of their mean size. Between gases, such shifts were within about 5% of those of PySCF with all electrons, though each metal had only two or three gases. No larger cell was tried, and no second code has repeated a film.", "lab_check": "Against hydroxyls' measured O 1s shifts in eight crystalline hydroxides and oxyhydroxides, r²SCAN's were 14% (0.16 eV) off on average, mostly too small, which passes our bar of 25%. LAK's and HSE06's were 12% off. In amorphous InGaZnO₄, ZnGa₂O₄ and ZnAl₂O₄, seven separations of O 1s from a metal's line, less the same in that metal's own oxide, were 92% (0.23 eV) off in r²SCAN, which misses that bar, though the sources themselves scatter by 0.1 to 0.3 eV. The shifts of metal–metal bonds in GaSe and InSe had the right sign and were 33% too small, but are too few for a test. No shift at a vacancy or a hydride was checked.", "series": "XPS shifts: single H atoms in oxygen vacancies in amorphous In–Ga–Zn oxide (In:Ga:Zn = 2:1:1)", "cell": {"name": "cell 7, site 90", "atoms_with_no_defect": "In36 Ga18 Zn18 O99", "side_Å": 13.11, "film's_density_g/cm³": 6.1}, "charge": "+1", "hydrogen_is": "H on metal", "metals_about_the_vacant_site_in_the_perfect_film": "InGa2", "atoms_within_4_Å_of_the_defect_or_described_below,_by_their_numbers_in_this_cell,_xyz_in_Å": "the vacant site: 0.05 -0.35 -0.02; H 170: 0.00 0.00 0.00; In 9: 1.29 1.00 -0.58; Ga 39: -1.62 -0.36 1.77; Ga 40: 0.98 -2.58 -1.31; O 156: 1.49 -2.63 0.45; O 162: -0.40 -1.42 2.50; O 138: -2.71 -0.81 0.31; O 98: 1.27 -1.23 -2.51; O 152: -1.51 2.33 -0.84; O 73: -1.63 1.46 2.05; Zn 62: -2.79 0.96 -0.86; O 108: 2.93 0.76 0.80; O 96: -0.78 -2.97 -1.61; O 163: 1.00 3.02 0.58; Zn 60: -2.43 -1.86 -1.51; O 74: -2.38 -0.18 -2.33; O 102: 1.01 2.58 -2.11; In 16: -1.05 3.21 0.98; Zn 56: 0.38 -3.17 2.14; O 72: 2.99 1.00 -1.91; Ga 51: -0.73 3.19 -2.25", "atoms": [{"line": "O 1s of atom 102", "is": "the most changed O within 4 Å", "neighbours_(and_how_many_O_each_metal_has)": "Ga at 1.85 Å (4 O), Zn at 1.90 Å (4 O), In at 2.22 Å (4 O), In at 2.32 Å (6 O)", "from_the_defect_Å": 3.49, "in_the_perfect_film": "Ga at 1.85 Å (4 O), Zn at 1.92 Å (4 O), In at 2.22 Å (5 O), In at 2.27 Å (6 O)", "moved_from_there_Å": 0.15, "initial-state_shift_in_r²SCAN_eV": -0.07, "of_which_the_change_from_the_perfect_film_eV": -0.35, "shift_with_the_hole_eV": {"r²SCAN": 0.01, "LAK": -0.01, "HSE06": -0.01}}, {"line": "In 3d of atom 9", "is": "the nearest metal to an H on metal", "neighbours": "O at 2.16, 2.16, 2.22 and 2.34 Å; H at 1.74 Å; nearest metal In at 3.15 Å", "from_the_defect_Å": 1.74, "in_the_perfect_film": "O at 2.05, 2.15, 2.16, 2.19 and 2.22 Å; nearest metal In at 3.11 Å", "moved_from_there_Å": 0.18, "initial-state_shift_in_r²SCAN_eV": 0.25, "of_which_the_change_from_the_perfect_film_eV": -0.04, "shift_with_the_hole_eV": {"r²SCAN": 0.03, "LAK": 0.05, "HSE06": 0.0}}], "other_atoms_within_4_Å": {"columns": "the atom (and its neighbours), its distance from the defect in Å, its initial-state shift in r²SCAN, and the change in that from the perfect film, in eV", "rows": ["Ga 39 (4 O) 2.43 0.29 0.27", "Ga 40 (4 O) 2.74 -0.09 0.06", "O 156 (InGaZn) 2.74 0.11 0.10", "O 162 (InGaZn) 2.77 -0.10 0.23", "O 138 (Ga2Zn2) 2.82 0.68 0.19", "O 98 (In2Ga) 2.90 -0.15 0.10", "O 152 (InGaZn) 2.90 -0.59 -0.33", "O 73 (In2Ga) 3.00 0.32 0.01", "Zn 62 (4 O) 3.08 -0.33 -0.10", "O 108 (In3) 3.13 -0.43 -0.10", "O 96 (InGaZn2) 3.17 0.06 -0.01", "O 163 (In3Zn) 3.23 0.32 -0.19", "Zn 60 (4 O) 3.27 0.05 -0.03", "O 74 (GaZn2) 3.33 -0.52 0.01", "In 16 (5 O, was 6 O) 3.52 0.02 0.06", "Zn 56 (4 O) 3.57 0.03 0.02", "O 72 (In3Zn) 3.69 -0.51 -0.17", "Ga 51 (4 O) 3.97 -0.84 -0.49"]}, "initial-state_shifts_in_r²SCAN_of_the_cell's_98_O": {"mean_change_from_the_perfect_film_of_the_12_within_4_Å_eV": -0.04, "greatest_eV": {"here": 0.91, "at_the_same_sites_in_the_perfect_film": 0.89}, "number_over_+0.8_eV": {"here": 3, "at_the_same_sites_in_the_perfect_film": 2}}, "rough_addition_to_the_shifts_beside_the_defect_if_it_were_alone,_with_no_background_or_free_carriers,_as_a_point_charge_in_the_film's_calculated_static_permittivity_eV": 0.18, "mean_seconds_for_one_hole_on_16_vCPUs,_with_the_last_two_starting_from_r²SCAN's_orbitals": {"the start in PBEsol": 253, "r²SCAN": 426, "LAK": 588, "HSE06": 2471}, "run_times": ["r²SCAN ground state, with core levels and field gradients, in VASP, 2 runs (171 atoms): 533 to 644 s each on 16 vCPUs (Intel Xeon).", "single points with a core hole in r²SCAN, then LAK, then HSE06, in VASP, 2 runs (171 atoms): 2,688 to 4,788 s each on 16 vCPUs (AMD EPYC).", "LAK ground state, with core levels and field gradients, in VASP (171 atoms): 884 s on 16 vCPUs (AMD EPYC).", "HSE06 ground state, with core levels and field gradients, in VASP (171 atoms): 3,233 s on 16 vCPUs (AMD EPYC)."]}